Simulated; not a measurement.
{"formula": "Cs2NiCrSe4", "space_group": "C2/c", "property": "relaxed structure and formation energy", "method": {"name": "r²SCAN+rVV10", "program": "dft", "known_error": "On compounds with a large volume per atom in our tests, it missed measured formation enthalpies by 0.06 eV per atom and volumes by 1.7% on average. Its competing phases and elements may have used any of our builds. Put on one zero, their energies agreed within 0.13 meV per atom in nine of ten, but about one magnetic run in fifty ended in another state."}, "notes": ["A learned potential took the relaxation's first steps, and DFT finished it. No distortion of lower symmetry was looked for, except any that an order of spins or orbitals brings, so the crystal may be unstable against one.", "The hull is built from a list of measured and predicted phases of these elements, in the same method. Most of those were relaxed by a learned potential and then loosely by DFT, which in a few left the potential's cell as it was.", "In our tests the cohesive energies of 22 transition metals missed by 0.4 eV per atom on average, and a compound carries its elements' errors in proportion.", "A label such as Se1 counts that element's sites, in the structure's order.", "Its gap is called direct or indirect in the zone of the magnetic cell, which is twice as large as the crystal's primitive cell and folds its bands.", "r²SCAN's large moments can open a gap in a chalcogenide or pnictide of Fe, Co or Ni that is really a metal, as FeSe is, though a real gap may also be over twice as wide.", "r²SCAN+rVV10 can choose the wrong magnetic order, or give one to a crystal that really has none."], "structure": {"cell": {"a": 14.713, "b": 5.518, "c": 13.432, "beta": 117.16}, "sites": [["Cs", "8f", 0.1808, 0.2461, 0.0993], ["Ni", "4e", 0, 0.0114, 0.25], ["Cr", "4e", 0, 0.498, 0.25], ["Se", "8f", 0.0576, 0.2556, 0.6535], ["Se", "8f", 0.1329, 0.2576, 0.3724]], "relaxed_in": "r²SCAN+rVV10", "before_relaxation": {"source": "a calculated one from the Alexandria database", "space_group": "Fddd", "origin_choice": 2, "cell": {"a": 5.484, "b": 14.83, "c": 25.472}, "sites": [["Cs", "16g", 0.125, 0.125, 0.4473], ["Ni", "8a", 0.125, 0.125, 0.125], ["Cr", "8b", 0.125, 0.125, 0.625], ["Se", "32h", 0.1151, 0.2863, 0.9267]]}}, "values": {"formation_energy_eV_per_atom": -0.907, "energy_above_hull_meV_per_atom": 61, "cohesive_energy_eV_per_atom": 3.53, "band_gap_eV": 0.42, "gap_is_direct": false, "least_direct_gap_eV": 0.5, "density_g_per_cm3": 4.74, "volume_Å3_per_atom": 30.32, "magnetic_order": "antiferromagnetic", "kind_of_order_is_decided_in_this_method": true, "net_moment_μB_per_formula_unit": 0.0, "dimensions_of_bonding": 3, "is_polar": false, "nearest_neighbours_Å": {"Cr–Se": 2.29, "Ni–Se": 2.33, "Cs–Se": 3.55}, "neighbours": {"Cs": "9 Se at 3.55 to 4.04 Å and 1 Cs at 4.03 Å [1 more Se at 4.80 Å]", "Ni": "4 Se (2 at 2.33 and 2 at 2.36 Å) and 2 Cr at 2.69 and 2.83 Å [NiSe₄ tetrahedron, angles 103 to 112°]", "Cr": "4 Se (2 at 2.29 and 2 at 2.31 Å) and 2 Ni at 2.69 and 2.83 Å [CrSe₄ tetrahedron]", "Se1": "1 Cr at 2.29 Å, 1 Ni at 2.36 Å (Cr–Se–Ni 75°) and 4 Cs at 3.55 to 3.76 Å", "Se2": "1 Cr at 2.31 Å, 1 Ni at 2.33 Å (Cr–Se–Ni 71°) and 5 Cs at 3.74 to 4.04 Å"}, "lowest_mixture_of_other_formulas": [{"formula": "CsCr3Se5", "space_group": "C2/m", "share_of_atoms": 0.375, "formation_energy_eV_per_atom": -1.013, "structure_is_by_analogy": true}, {"formula": "Cs2Ni3Se4", "space_group": "Fmmm", "share_of_atoms": 0.375, "formation_energy_eV_per_atom": -0.782, "structure_is_from": "the Materials Project"}, {"formula": "Cs2Se2", "space_group": "Pbam", "share_of_atoms": 0.25, "formation_energy_eV_per_atom": -1.179, "structure_is_by_analogy": true}], "energy_above_that_mixture_meV_per_atom": 61}, "notes_on_the_results": {"notes": ["The crystal's relaxation began in space group Fddd with 16 atoms in the primitive cell, and didn't keep that symmetry.", "Through its 4 Se, Ni shares edges with 2 Cr. Through its 4 Se, Cr shares edges with 2 Ni. That count leaves out Cs.", "The formation energy is relative to bcc Cs, ferromagnetic fcc Ni, antiferromagnetic bcc Cr and trigonal Se.", "No other structure of this formula was found to lie lower."]}, "run_times": {"relaxation_and_ground_state": ["The learned potential PET-OMat, first guess at the structure, which DFT may not use (16 atoms): 12 s on 4 vCPUs (Intel Xeon).", "r²SCAN+rVV10 single point (16 atoms, 20 k-points, spin-polarised): 31 s on 4 vCPUs (Intel Xeon).", "r²SCAN+rVV10 single point, 40 runs: from 10 s (16 atoms, 160 k-points, spin-polarised, light settings) to 3.1 min (32 atoms, 120 k-points, spin-polarised) on 16 vCPUs, summing to 38 min.", "r²SCAN+rVV10 relaxation, 6 runs: from 19 s (16 atoms, 80 k-points, 6 steps) to 4.5 min (32 atoms, 48 k-points, spin-polarised, 10 steps) on 16 vCPUs (Intel Xeon), summing to 8.8 min.", "r²SCAN+rVV10 single point with band energies, 3 runs (32 atoms, 120 k-points, spin-polarised): from 2.8 min (bands at 15 k-points) to 4.2 min (bands at 69 k-points) on 16 vCPUs (Intel Xeon), summing to 10 min.", "Together these used 15 vCPU-hours."]}}